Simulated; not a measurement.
{"material": "amorphous Sb₃₃Ge₁₃Te₅₄", "family": "selector and phase-change alloys", "design": {"base": "Te", "second": "Ge", "second_percent": 13, "third": "Sb", "third_percent": 33, "fourth": null, "fourth_percent": 0}, "nominal_atomic_percent": {"Ge": 13.0, "Sb": 33.0, "Te": 54.0}, "method": "One cell of this glass, which learned potentials quenched from the melt and DFT then relaxed. One cell's values scatter about the glass's. The melts were cooled under a load, which was chosen to bring six trial glasses near their measured densities. So fast a quench leaves more disorder than a real glass has, and the composition may really crystallise or unmix. VASP then calculated the cells in r²SCAN+rVV10 at one k-point, without spin. A cell counts as relaxed if no force is over 0.15 eV/Å. A learned potential proposes how the ions follow a strain or a field, and directions in which it slides are pinned. That can leave one cell's modulus a fifth too high. The moduli are Voigt's averages, an upper bound. Neighbours are counted within 0.4 Å of the sum of their covalent radii but not across four-membered rings, and their means are over the atoms. The mean bond length averages each kind of bond's median. The formation energy is from the elements' crystals and molecules, whose runs had their own cutoff and k-meshes, with no correction. The electrons' responses are plain r²SCAN's. The spectrum is of independent electrons on a finer mesh, with the empty bands raised by HSE06's shift. Tauc's line is fitted where α is 100,000 to 400,000 per cm. The index is at 1550 nm, from that spectrum alone. The index leaves out the defects' absorption, below the Tauc gap or under 0.25 eV in r²SCAN. A nearly gapless cell's index can be a fifth from the others'.", "check_against_measurements": {"summary": "Against measurements on chalcogenide films and glasses, this method's mean error, and its root-mean-square error in a change, were: density 3% low and 4% (32 cases, and 1 with no value); Young's modulus 14% low and 20% (32 cases); index 7% high and 11% (18 cases); dielectric constant κ 4% high and 24% (8 cases, and 2 with no value); Tauc gap 22% low and 29% (27 cases). Over amorphous materials of all sorts, they were 1% high and 2% for 50 bond lengths, and 1% high and 13% for 53 coordination numbers. Between like materials the Tauc gap did no better than predicting no change. There were too few cases to judge dielectric constant κ. No formation energy or thermal conductivity was compared.", "properties": {"density": {"bar": "met", "least_change_taken_as_resolved": "10%"}, "Young's modulus": {"bar": "missed, with an error in a change of 20%, against a bar of 13% and 44% for predicting no change", "least_change_taken_as_resolved": "22%"}, "refractive index": {"bar": "missed, with an error in a change of 11%, against a bar of 3.5% and 22% for predicting no change", "least_change_taken_as_resolved": "13%"}, "mean bond length": {"bar": "missed, with an error in a change of 2.7% among films, against a bar of 2% and 22% for predicting no change", "least_change_taken_as_resolved": "4%"}, "mean coordination number": {"bar": "missed, with an error in a change of 13% (15% among films), against a bar of 10% and 69% for predicting no change", "least_change_taken_as_resolved": "17%"}}, "failed": {"Tauc gap, between like materials": "an error in a change of 29%, against a bar of 9% and 24% for predicting no change"}}, "atoms_in_the_cell": {"Ge": 13, "Sb": 34, "Te": 55}, "density_g_per_cm3": 5.896, "youngs_modulus_gpa": 23.883, "mean_coordination": 2.843, "mean_bond_length_angstrom": 2.888, "formation_energy_ev_per_atom": 0.034, "refractive_index": 5.637, "tauc_gap_ev": 0.43, "bulk_modulus_gpa": 19.205, "shear_modulus_gpa": 9.237, "hse06_gap_between_levels_at_gamma_ev": 0.656, "failures": ["It gave no response to a field. The electrons didn't reach self-consistency."], "structure_from_the_learned_potential": {"cubic_cell_side_angstrom": 14.922, "positions_angstrom": {"Ge": [[8.994, 6.402, 1.911], [2.42, 13.701, 6.436], [2.019, 2.201, 8.719], [0.212, 1.982, 14.616], [1.139, 12.663, 0.684], [6.107, 12.257, 7.121], [5.284, 11.417, 11.048], [12.546, 4.976, 14.668], [14.021, 6.38, 5.708], [4.406, 10.392, 0.206], [13.475, 11.106, 12.273], [7.869, 7.954, 0.203], [8.938, 8.995, 11.473]], "Sb": [[6.221, 4.529, 4.264], [4.459, 1.734, 7.482], [6.631, 0.453, 5.375], [10.118, 13.607, 6.106], [10.71, 9.376, 3.653], [10.154, 2.332, 3.565], [7.282, 4.548, 8.635], [3.972, 14.817, 13.514], [11.386, 1.334, 0.73], [1.443, 4.82, 7.941], [2.83, 1.379, 4.982], [1.354, 13.394, 10.408], [13.114, 0.766, 13.222], [7.625, 12.659, 13.976], [3.468, 4.025, 12.105], [13.548, 2.107, 5.879], [14.864, 10.601, 4.915], [4.707, 6.724, 12.48], [10.218, 5.871, 6.102], [3.088, 3.604, 1.44], [7.218, 11.522, 2.964], [14.211, 0.451, 3.429], [11.617, 9.064, 14.653], [11.485, 2.63, 10.045], [3.845, 7.53, 8.441], [1.48, 9.006, 12.246], [8.065, 1.688, 12.577], [8.402, 3.794, 1.742], [0.594, 9.118, 1.367], [13.287, 6.754, 10.71], [11.361, 10.57, 9.195], [12.03, 13.828, 2.322], [2.63, 7.149, 4.36], [7.579, 8.74, 7.616]], "Te": [[5.103, 2.054, 3.261], [10.667, 11.184, 11.974], [4.36, 6.021, 2.002], [0.959, 13.051, 3.778], [13.162, 3.701, 12.231], [7.929, 14.312, 7.793], [1.331, 4.394, 14.12], [6.547, 7.065, 9.879], [13.127, 10.589, 2.478], [8.645, 0.333, 0.178], [13.324, 12.294, 6.8], [4.976, 9.15, 6.41], [1.029, 11.57, 7.556], [8.556, 10.877, 5.502], [11.115, 1.25, 7.053], [4.711, 4.806, 6.752], [3.288, 9.868, 10.024], [5.433, 13.306, 0.741], [0.254, 6.691, 2.824], [13.465, 4.98, 8.189], [8.329, 7.188, 4.355], [1.122, 7.926, 6.846], [6.743, 5.693, 14.016], [11.579, 7.073, 1.92], [4.883, 13.172, 4.657], [8.854, 14.418, 3.625], [12.052, 8.272, 6.088], [4.965, 2.634, 14.2], [6.244, 9.943, 13.126], [6.496, 14.297, 11.748], [1.276, 6.407, 10.838], [13.461, 13.313, 10.715], [10.078, 3.772, 14.348], [13.753, 3.174, 1.667], [13.931, 9.496, 9.851], [2.003, 0.339, 0.88], [10.381, 7.903, 9.421], [7.493, 10.937, 9.429], [13.49, 13.13, 14.793], [5.876, 9.093, 2.2], [9.962, 7.235, 13.321], [9.589, 4.6, 10.542], [8.345, 3.161, 5.769], [1.364, 3.917, 5.107], [10.249, 0.408, 11.303], [13.968, 7.651, 13.761], [2.922, 7.865, 14.504], [11.966, 4.596, 4.296], [9.481, 11.0, 1.208], [2.203, 12.159, 12.932], [2.566, 9.901, 3.403], [5.87, 2.762, 10.245], [4.245, 13.832, 8.576], [0.323, 0.47, 7.705], [1.922, 1.212, 11.244]]}}, "structure_relaxed_by_dft": {"cubic_cell_side_angstrom": 15.049, "positions_angstrom": {"Ge": [[9.08, 6.531, 1.833], [2.411, 13.694, 6.503], [2.172, 1.991, 8.85], [0.181, 2.004, 14.729], [1.097, 12.736, 0.278], [6.233, 12.404, 7.203], [5.186, 11.501, 11.023], [12.6, 4.951, 14.78], [14.297, 6.267, 5.811], [4.347, 10.469, 0.179], [13.587, 11.446, 12.476], [7.817, 8.125, 0.183], [9.083, 9.261, 11.536]], "Sb": [[6.331, 4.568, 4.311], [4.669, 1.653, 7.543], [6.817, 0.589, 5.573], [10.305, 13.65, 6.177], [10.736, 9.425, 3.602], [10.295, 2.421, 3.614], [7.426, 4.631, 8.805], [3.84, 15.005, 13.588], [11.463, 1.271, 0.782], [1.6, 4.508, 7.926], [3.066, 1.246, 4.973], [1.179, 13.705, 10.401], [13.209, 0.74, 13.329], [7.535, 12.863, 14.074], [3.329, 4.031, 12.329], [13.635, 1.997, 5.98], [14.922, 10.711, 4.98], [4.678, 6.657, 12.583], [10.452, 6.085, 6.173], [3.245, 3.613, 1.509], [6.923, 11.83, 3.122], [14.092, 0.332, 3.548], [11.603, 9.312, 14.759], [11.509, 2.794, 10.231], [3.871, 7.572, 8.403], [1.313, 8.921, 12.398], [8.115, 1.736, 12.774], [8.517, 3.896, 1.741], [0.5, 9.097, 1.409], [13.445, 6.761, 10.813], [11.783, 10.82, 9.402], [11.819, 13.912, 2.514], [2.753, 7.392, 4.353], [7.654, 8.837, 7.652]], "Te": [[5.268, 2.075, 3.255], [10.791, 11.398, 12.261], [4.616, 5.95, 2.068], [0.858, 13.187, 3.905], [13.301, 3.776, 12.32], [8.098, 14.407, 7.853], [1.335, 4.445, 14.365], [6.615, 7.178, 9.894], [13.294, 10.652, 2.468], [8.658, 0.375, 0.26], [13.415, 12.287, 6.954], [5.067, 9.191, 6.421], [1.039, 11.604, 7.744], [8.419, 11.018, 5.447], [11.322, 1.025, 7.315], [4.81, 4.871, 6.693], [3.253, 9.871, 10.019], [5.293, 13.533, 0.643], [0.394, 6.676, 2.847], [13.795, 4.886, 8.257], [8.519, 7.293, 4.321], [1.243, 8.005, 6.769], [6.823, 5.654, 13.912], [11.685, 7.213, 1.867], [4.93, 13.24, 4.692], [9.15, 14.538, 3.692], [12.39, 8.191, 6.112], [4.941, 2.647, 14.348], [6.228, 10.159, 13.211], [6.521, 14.436, 11.874], [1.287, 6.465, 10.819], [13.423, 13.453, 10.663], [10.103, 3.812, 14.458], [13.826, 3.174, 1.647], [14.217, 9.412, 9.846], [1.92, 0.265, 0.835], [10.513, 8.218, 9.459], [7.461, 11.032, 9.475], [13.537, 13.204, 14.73], [5.818, 9.311, 2.257], [9.921, 7.466, 13.466], [9.621, 4.769, 10.755], [8.497, 3.053, 5.836], [1.4, 3.588, 5.155], [10.34, 0.521, 11.497], [14.05, 7.657, 13.73], [2.996, 7.943, 14.595], [12.052, 4.646, 4.361], [9.407, 10.555, 1.255], [2.194, 12.34, 12.819], [2.472, 10.103, 3.324], [5.981, 2.83, 10.36], [4.323, 13.986, 8.645], [0.422, 0.379, 7.678], [1.503, 1.357, 11.433]]}}, "run_times": ["melt and quench on a learned NEP in LAMMPS, and an anneal on PET-MAD-S 1.6, 6 runs (98 to 102 atoms): 1,151 to 1,814 s each on 4 vCPUs (AMD EPYC).", "r²SCAN+rVV10 relaxation in VASP, 6 runs (98 to 102 atoms): 567 to 1,779 s each on 16 vCPUs (AMD EPYC).", "r²SCAN response to a field in VASP (98 atoms): 1,679 s on 16 vCPUs (Intel Xeon).", "r²SCAN+rVV10 force constants in VASP (98 atoms): 717 s on 16 vCPUs (AMD EPYC).", "r²SCAN+rVV10 elastic constants in VASP, 6 runs (98 to 102 atoms): 760 to 1,480 s each on 16 vCPUs (AMD EPYC, Intel Xeon).", "HSE06 levels in VASP, 4 runs (98 to 102 atoms): 159 to 310 s each on 16 vCPUs (AMD EPYC).", "r²SCAN optical spectrum in VASP, 4 runs (98 to 102 atoms): 384 to 1,042 s each on 16 vCPUs (AMD EPYC, Intel Xeon).", "r²SCAN response to a field in VASP, with no result, 3 runs: 77 to 12,825 s each on 16 vCPUs (AMD EPYC)."]}